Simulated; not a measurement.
{"step": "AlCl* → Al* + Cl*", "face": "W(110)", "about": "Part of a network of reactions for the thermal atomic layer deposition of W on itself. The slab was cut from the crystal at rev-vdW-DF2's lattice (a = 3.172 Å), and is 6.7 Å thick, with its lowest 50% of atoms held. In rev-vdW-DF2's tests of this slab with Cl, CO and an adatom, a finer k-mesh than the energies' moved an energy of adsorption by up to 0.04 eV (2.1%), a wider cell (where the site was the same) by 0.010 eV (0.5%), and more held layers by 0.02 eV (0.8%), where the percentages are of those energies' mean size.", "method": "Plane-wave PAW DFT in our DFT code. rev-vdW-DF2 made the structures and vibrations, from starts that learned potentials proposed, and r²SCAN+rVV10, optB88-vdW and RPBE are single points on those structures. optB88-vdW is close kin to rev-vdW-DF2, so their agreement shows little, and RPBE has no dispersion, so it binds large fragments too weakly. A star marks what is adsorbed. Each fragment is alone in its cell on a clean face, where a film that grows is crowded and rough. Energies are electronic, with no zero-point energy unless they say so. The slab is W64, with its lowest 32 atoms held, in a cell of 1.14 nm² by 22.5 Å, with a dipole correction. Its k-mesh is 3×3 for structures and 3×3 for energies, which are extrapolated from a Gaussian smearing of 0.2 eV. Each energy had a search for lower electronic states. rev-vdW-DF2's also tested for a magnet, and the other methods have spin only where it found one. Wavenumbers are with the slab held still, so by the reduced mass the stretch of a bond to one of its atoms is too low, by up to about half where that atom is much the lighter. Reactants and products are each at their lowest found, and apart, from runs that aren't among those timed here. Free molecules and solids were relaxed in rev-vdW-DF2 too, in cells and meshes of their own, and each method has one cutoff for them and the slab. Atoms count as bonded within 1.22 times the sum of their covalent radii plus 0.1 Å, and hollows of different stacking aren't told apart.", "search": "The learned potential PET-MAD began 18 scans and 40 guesses with the bonds half made, and refined the lowest, which it also tried at 24 other places. Another learned potential climbed from 32 copies of the lowest tops. DFT tried 4 of the lowest paths, and a lower one may exist. Moves between sites and conformers are taken to be faster than the step. One calculator jumped between all these structures, which is the likely cause of any warning on its trajectory's energy.", "known_errors": ["Against 15 barriers of small molecules on Ru, Rh, Ir and NiAl, derived from measurements (three are those of functionals that match molecular beams, one of them RPBE), the mean absolute error was 0.41 eV (46% of the mean size) in rev-vdW-DF2, 0.50 (55%) in r²SCAN+rVV10, 0.35 (39%) in optB88-vdW and 0.16 (18%) in RPBE. On average rev-vdW-DF2 put the 7 from the gas 0.56 eV (77%) too low, the 5 splittings on the surface 0.29 eV (31%) too low and the 3 recombinations 0.28 eV (22%) too high. In rev-vdW-DF2, 29 differences between them of over 0.2 eV (0.87 on average) were 58% off, and 86% had the right sign. So rev-vdW-DF2 missed our pass mark (0.2 eV and 25%, with differences under 50% off and 85% right in sign). RPBE met it. Trends between faces are barely tested. No measured case had a halogen, a precursor or a large ligand, or was on Mo or a silicide.", "In all 26 whole reactions that were checked against tabulated enthalpies (of metal halides, carbonyls and RuO₄), all four methods put the way from the gaseous precursor to the film too far uphill, by a mean 1.6 to 1.9 eV a molecule (47% to 57% of the mean size). Their spread doesn't show this error, and how it's shared among the steps is unknown.", "A random 162 steps were searched again on PET-MAD alone, about three times as hard and from another seed. In rev-vdW-DF2 its top was over 0.1 eV lower (about 14% of a typical barrier) in 24, and that much higher in 11. Only 10 of the lower ones were converged saddles that lead to the products, and those were at most 0.5 eV lower.", "As a test of the program alone, VASP made r²SCAN+rVV10 single points on the same structures for 1099 steps of smaller fragments without spin. Its barriers differed from our DFT code's by a mean 0.004 eV (0.6% of their mean size), and by at most 0.03."], "outcome": "The top is a saddle that was converged on DFT's forces, with a negative curvature along its mode. DFT relaxations from its two sides gave the structures before and after it. Those could stop at 0.05 eV/Å, so either may be a shelf and no true minimum. It's the highest point of a path of several stages, not all of which DFT followed. This stage only stretches the bond past its limit, and the step then ends over a later saddle, 0.02 eV lower in rev-vdW-DF2.", "top_above_the_reactants_eV": {"rev-vdW-DF2": 0.4, "r²SCAN+rVV10": 0.5, "optB88-vdW": 0.47, "RPBE": 0.83, "range": "0.43 eV, 78% of their mean size (0.10 eV without RPBE)"}, "top_above_the_free_molecule_eV": {"rev-vdW-DF2": -2.42, "r²SCAN+rVV10": -2.89, "optB88-vdW": -2.28, "RPBE": -1.69, "range": "1.20 eV, 52% of their mean size (0.61 eV without RPBE)", "signs": "agree"}, "reaction_energy_eV": {"rev-vdW-DF2": -0.16, "r²SCAN+rVV10": -0.2, "optB88-vdW": -0.08, "RPBE": 0.25, "range": "0.45 eV, 261% of their mean size (0.12 eV without RPBE)", "signs": "differ, but only by RPBE's"}, "rates": {"about": "By transition-state theory, at kT/h over the highest in free energy of the top and the two sides, with no tunnelling, diffusion or count of equivalent paths. Where two fragments meet, a constant is per site, and is to be multiplied by both coverages. The adsorbate's atoms vibrate harmonically on a rigid slab, with imaginary modes and those under 50 cm⁻¹ raised to that, which understates the entropy of what is loosely bound.", "°C": [200, 300, 400], "forward": {"rev-vdW-DF2_zero_point_change_to_the_top_eV": -0.02, "rev-vdW-DF2_prefactor_over_the_top_at_300_°C_per_s": "1.1e+12", "log10_rate_constant_per_s": {"rev-vdW-DF2": [7.9, 8.6, 9.2], "r²SCAN+rVV10": [6.9, 7.8, 8.5], "optB88-vdW": [7.2, 8.1, 8.7], "RPBE": [3.4, 4.9, 6.0], "range": [4.5, 3.7, 3.2], "range_without_RPBE": [1.0, 0.8, 0.7]}}, "backward": {"rev-vdW-DF2_zero_point_change_to_the_top_eV": -0.02, "rev-vdW-DF2_prefactor_over_the_top_at_300_°C_per_s": "7.5e+12", "log10_rate_constant_per_s": {"rev-vdW-DF2": [7.0, 8.1, 8.8], "r²SCAN+rVV10": [5.6, 6.9, 7.8], "optB88-vdW": [7.2, 8.2, 8.9], "RPBE": [6.9, 8.0, 8.7], "range": [1.6, 1.3, 1.1], "range_without_RPBE": [1.6, 1.3, 1.1]}}, "from_the_gas": {"about": "Of an ideal gas that is trapped at every collision, and then either leaves or takes this step, on 15 sites a nm².", "collisions_per_site_and_s_at_10_Pa": [10000.0, 9300.0, 8600.0], "log10_chance_per_collision": {"rev-vdW-DF2": [0.0, 0.0, 0.0], "r²SCAN+rVV10": [0.0, 0.0, 0.0], "optB88-vdW": [0.0, 0.0, 0.0], "RPBE": [0.0, 0.0, 0.0], "range": [0.0, 0.0, 0.0], "range_without_RPBE": [0.0, 0.0, 0.0]}}}, "in_rev-vdW-DF2": {"apart": {"AlCl*": "Al to 4 W", "Al*": "Al to 4 W", "Cl*": "Cl to 3 W"}, "along_the_path": {"before": {"eV_against_the_top_on_the_structures_mesh": -0.01, "parting_Al1–Cl2_Å": 2.41, "bonded": "Al to 3 W; Cl to 2 W"}, "top": {"eV_against_the_top_on_the_structures_mesh": 0.0, "parting_Al1–Cl2_Å": 2.56, "bonded": "Al to 3 W; Cl to 3 W"}, "after": {"eV_against_the_top_on_the_structures_mesh": -0.02, "parting_Al1–Cl2_Å": 3.0, "bonded": "Al to 3 W; Cl to 3 W"}}, "at_the_top": {"bonds_to_the_slab_Å": {"Al1–W(s)": [2.59, 2.74, 2.86], "Cl2–W(s)": [2.59, 2.65, 2.88]}, "own_bonds_Å": {"Al1–Cl2": 2.56}, "bader_charge_e": 0.01, "bader_charges_e": {"Al1": 0.72, "Cl2": -0.71}, "work_function_eV": {"clean": 5.02, "with_it": 4.7}, "d_band_centre_of_the_bonded_atoms_when_clean_eV": 0.0, "largest_move_of_a_slab_atom_Å": 0.08, "wavenumbers_cm-1": "39i 98 111 157 218 253", "structure_Å": "Al1 0.00 0.00 2.11; Cl2 -0.58 2.49 2.12; W(s) 0.76 1.79 0.02; W(s) 1.63 -0.79 0.05; W(s) -1.20 -0.85 -0.02; W(s) -0.23 4.41 0.00; W(s) -2.06 1.79 0.05"}}, "notes": ["No barrier was sought between the gas and its adsorbed state."], "run_times": ["a search for a fragment's poses with the learned potential PET-MAD (66 atoms): 61 s on 16 vCPUs (AMD EPYC).", "a search for a step's saddles with the learned potential PET-MAD (66 atoms): 307 s on 16 vCPUs (AMD EPYC).", "rev-vdW-DF2 search for a saddle and its ends in our DFT code, with the learned potential PET-MAD choosing the steps, 4 runs (66 atoms): 469 to 2,365 s each on 16 vCPUs (AMD EPYC, Intel Xeon).", "rev-vdW-DF2 relaxation of a slab in our DFT code (64 atoms): 78 s on 16 vCPUs (Intel Xeon).", "rev-vdW-DF2 single point on a slab in our DFT code, with a search for lower electronic states, 3 runs (64 to 66 atoms): 35 to 337 s each on 16 vCPUs (AMD EPYC).", "r²SCAN+rVV10 single point on a slab in our DFT code, with a search for lower electronic states, 2 runs (64 to 66 atoms): 159 to 196 s each on 16 vCPUs (AMD EPYC, Intel Xeon).", "optB88-vdW single point on a slab in our DFT code, with a search for lower electronic states, 2 runs (64 to 66 atoms): 56 to 75 s each on 16 vCPUs (AMD EPYC).", "RPBE single point on a slab in our DFT code, with a search for lower electronic states, 2 runs (64 to 66 atoms): 36 to 144 s each on 16 vCPUs (AMD EPYC, Intel Xeon).", "searches for saddles and their ends with a learned potential, and not DFT (66 atoms): 12 s on one shared H100.", "rev-vdW-DF2 force constants of an adsorbate by finite differences in our DFT code (66 atoms): 318 s on 16 vCPUs (AMD EPYC)."]}